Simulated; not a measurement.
{"material": "amorphous Hf₀.₉Si₀.₁O₂ on monolayer MoSe₂", "family": "amorphous insulators on monolayer channels", "design": {"channel": "MoSe2", "host": "Hf", "guest": "Si", "share": 0.1, "nitrogen": 0}, "what": "one periodic stack of amorphous Hf₀.₉Si₀.₁O₂ and monolayer MoSe₂, with two interfaces", "formula": "Hf36Mo12H8O84Se24Si4", "method": "A stack is periodic, with one perfect trigonal prismatic sheet of 12 formula units between the two faces of a film of the insulator. The film was melted and quenched alone by the learned potential PET-MAD, with every mass set to 25 u, and four hydrogens on each face, which extra anions balance (two H₂O in an oxide). Restraints kept it within 21 Å, the anions apart, and each hydrogen on an anion near its face. That potential, with D3's dispersion, laid the sheet on the film and set the stack's height. Then r²SCAN+rVV10 relaxed its atoms for up to about eight steps at Γ, and r²SCAN at one other k-point lined up the sheet and the film's middle by the potentials at their atoms. The insulator's edges are medians over 6 cells of the glass alone, which PET-MAD quenched and r²SCAN relaxed. They are from PBE0 with 1/ε∞ of exact exchange, in one snapshot of PET-MAD's zero-point and 300 K vibrations. The sheet is cut from the 2H crystal, as r²SCAN+rVV10 relaxes that. Its edges are the free sheet's in HSE06, each moved as spin–orbit coupling moves r²SCAN's. The code is our DFT code, but for the crystal, the spin–orbit shifts and the glass's ε∞, which are VASP's.", "check_against_measurements": {"summary": "This method failed its check, against 20 barriers for holes by photoemission on MoS₂ and WS₂ of one or more layers. A change of insulator was 1.31 eV off (root mean square), where 0.5 was allowed and predicting no change gives 1.28. The values were 1.0 eV off, and the worst, one each of TiO₂ and ZnO, 2.5 eV. Three changes of channel on silica were 0.95 eV off, against 0.57. Six conduction edges by internal photoemission were from 0.4 eV too low to 1.4 eV too high. These figures are from before hydrogen was tethered to the anions in the melt. The channel's gap, which the barrier for electrons subtracts, is unchecked, as are the density, the permittivity and the bonds.", "properties": {}}, "caveats": ["The barriers rest on the dipoles of the film's faces, which the potential and the assumed amount of hydrogen set, and the standard errors leave that out. The potential feels no long-range field, and nothing keeps a film unpolarised. So a stack's barriers are for the film's middle, between faces whose own can differ by 2 eV. An insulator that is grown on a sheet may meet it quite differently, and its screening of the sheet's gap isn't included.", "A stack has a gap if r²SCAN gives it over 0.3 eV at its one k-point. The others are averaged in, and the mean is unsound if they are the majority.", "By our own rule, a cell is partly crystallised if its cations' strongest Bragg peak is over half a perfect crystal's. Glassy ones have 0.15 to 0.4 of it, and some lie between.", "The hybrid's gaps of these glasses can miss those of real films by about 2 eV either way. Silica's is 9.9 eV against a measured 8.9 (Afanas'ev and Stesmans, 2000).", "The quick quench leaves defects in some films, such as molecules of water, or silicon with under four anions."], "this_stack": {"electron_barrier_ev": 2.054, "hole_barrier_ev": 2.626, "r2scan_gap_at_one_k_point_ev": 2.007}, "mean_of_all_stacks": {"electron_barrier_ev": 2.058, "hole_barrier_ev": 2.623, "percent_with_a_gap": 100.0}, "partly_crystallised": false, "strongest_bragg_peak_of_the_cations": 0.331, "closest_pair_across_without_hydrogen": {"atoms": "Se–O", "angstrom": 3.06}, "hydrogens_on_no_anion": 0, "oxygens_with_two_or_more_hydrogens": 0, "silicons_with_under_four_anions": 0, "quench_ps": 13.8, "structure_from_learned_potential": {"lattice_angstrom": [[11.46, 0.0, 0.0], [-5.73, 9.924, 0.0], [0.0, 0.0, 26.472]], "sites_fractional": [["Mo", 0.1725, 0.6773, 0.0611], ["Se", 0.8392, 0.3433, 0.9995], ["Se", 0.8398, 0.343, 0.1246], ["Mo", 0.3379, 0.0089, 0.062], ["Se", 0.0044, 0.6757, 0.999], ["Se", 0.0062, 0.6774, 0.1237], ["Mo", 0.1733, 0.1761, 0.0612], ["Se", 0.8377, 0.8419, 0.9989], ["Se", 0.8384, 0.8427, 0.1239], ["Mo", 0.3392, 0.51, 0.0613], ["Se", 0.0052, 0.1761, 0.999], ["Se", 0.0048, 0.1745, 0.1224], ["Mo", 0.5056, 0.8433, 0.0617], ["Se", 0.1724, 0.51, 0.9986], ["Se", 0.173, 0.5119, 0.1232], ["Mo", 0.5055, 0.3436, 0.0623], ["Se", 0.1722, 0.009, 0.9989], ["Se", 0.1713, 0.0094, 0.1241], ["Mo", 0.672, 0.6757, 0.0618], ["Se", 0.3399, 0.3435, 0.9988], ["Se", 0.3379, 0.3431, 0.1241], ["Mo", 0.8367, 0.0077, 0.0612], ["Se", 0.5062, 0.6769, 0.999], ["Se", 0.5051, 0.6763, 0.124], ["Mo", 0.6727, 0.1766, 0.062], ["Se", 0.3396, 0.8438, 0.9991], ["Se", 0.3383, 0.8426, 0.124], ["Mo", 0.8386, 0.5093, 0.0621], ["Se", 0.5048, 0.1766, 0.0005], ["Se", 0.5052, 0.1759, 0.1245], ["Mo", 0.005, 0.8429, 0.0614], ["Se", 0.672, 0.5089, 0.9996], ["Se", 0.6722, 0.5098, 0.1246], ["Mo", 0.0058, 0.3441, 0.0614], ["Se", 0.6715, 0.0101, 0.9991], ["Se", 0.6718, 0.0094, 0.1243], ["Hf", 0.5837, 0.635, 0.4541], ["O", 0.8972, 0.292, 0.3112], ["O", 0.7457, 0.2122, 0.4165], ["O", 0.9836, 0.1088, 0.6283], ["O", 0.3893, 0.4934, 0.4508], ["O", 0.8671, 0.6138, 0.3663], ["O", 0.4705, 0.5598, 0.7452], ["Hf", 0.9329, 0.2513, 0.3882], ["Hf", 0.4145, 0.0886, 0.5203], ["O", 0.0767, 0.121, 0.7605], ["Hf", 0.9373, 0.5271, 0.607], ["Hf", 0.7437, 0.2165, 0.8331], ["Hf", 0.1408, 0.1647, 0.6784], ["O", 0.3057, 0.5578, 0.3046], ["O", 0.315, 0.632, 0.6588], ["O", 0.506, 0.7942, 0.7743], ["O", 0.9805, 0.5659, 0.6848], ["O", 0.2217, 0.2634, 0.4181], ["O", 0.0805, 0.5879, 0.2989], ["Hf", 0.638, 0.4161, 0.5137], ["Si", 0.2361, 0.1267, 0.4241], ["O", 0.6303, 0.2462, 0.5538], ["O", 0.2015, 0.6085, 0.4221], ["O", 0.3398, 0.4575, 0.5628], ["Hf", 0.9505, 0.1979, 0.765], ["O", 0.7737, 0.3715, 0.6393], ["O", 0.6425, 0.1728, 0.6994], ["O", 0.555, 0.0946, 0.7922], ["Hf", 0.8035, 0.9377, 0.6571], ["O", 0.9564, 0.456, 0.3952], ["O", 0.7575, 0.7786, 0.4112], ["O", 0.0318, 0.7046, 0.4408], ["Hf", 0.0423, 0.5231, 0.4742], ["O", 0.5966, 0.885, 0.674], ["O", 0.2335, 0.7559, 0.6032], ["O", 0.1662, 0.4887, 0.5188], ["O", 0.0867, 0.8325, 0.3453], ["O", 0.3312, 0.8489, 0.2693], ["Hf", 0.7408, 0.2107, 0.4977], ["Hf", 0.5282, 0.1133, 0.4035], ["O", 0.4536, 0.3105, 0.5512], ["O", 0.5434, 0.332, 0.7177], ["O", 0.473, 0.7724, 0.5833], ["Hf", 0.3213, 0.4648, 0.3751], ["O", 0.4199, 0.4005, 0.3386], ["O", 0.3855, 0.5874, 0.8363], ["Si", 0.4043, 0.3795, 0.5938], ["Hf", 0.2792, 0.5954, 0.5827], ["Hf", 0.413, 0.8464, 0.65], ["O", 0.765, 0.8485, 0.5788], ["O", 0.8159, 0.0561, 0.713], ["O", 0.4682, 0.0263, 0.6112], ["O", 0.5678, 0.233, 0.4664], ["Hf", 0.6585, 0.1705, 0.6212], ["O", 0.2489, 0.5847, 0.7558], ["O", 0.306, 0.1491, 0.4785], ["O", 0.553, 0.788, 0.4785], ["Si", 0.1962, 0.7811, 0.5464], ["O", 0.4897, 0.0735, 0.3232], ["O", 0.8534, 0.0576, 0.3721], ["O", 0.5695, 0.3471, 0.2518], ["O", 0.8224, 0.4238, 0.4781], ["O", 0.9211, 0.8177, 0.7758], ["O", 0.744, 0.0584, 0.6035], ["O", 0.1175, 0.8179, 0.7247], ["O", 0.2322, 0.933, 0.5398], ["O", 0.5614, 0.9514, 0.4016], ["O", 0.266, 0.0997, 0.7097], ["Hf", 0.2089, 0.3507, 0.4897], ["O", 0.3032, 0.8064, 0.3658], ["O", 0.1315, 0.3225, 0.7033], ["O", 0.2911, 0.7456, 0.5098], ["O", 0.656, 0.5039, 0.442], ["O", 0.0863, 0.994, 0.4208], ["O", 0.7683, 0.5623, 0.7252], ["O", 0.0469, 0.6412, 0.5386], ["O", 0.2996, 0.277, 0.6337], ["O", 0.1093, 0.2011, 0.5337], ["Hf", 0.9411, 0.1717, 0.5637], ["O", 0.7754, 0.522, 0.5637], ["O", 0.6074, 0.3036, 0.3632], ["Hf", 0.1218, 0.9695, 0.7604], ["Hf", 0.612, 0.9762, 0.746], ["Hf", 0.0997, 0.4313, 0.2875], ["O", 0.0884, 0.3456, 0.2245], ["Hf", 0.7311, 0.6616, 0.5945], ["Hf", 0.9564, 0.8041, 0.4042], ["Hf", 0.7654, 0.4386, 0.4019], ["O", 0.8099, 0.0718, 0.5073], ["O", 0.5427, 0.4974, 0.6251], ["Hf", 0.6321, 0.9018, 0.5423], ["Hf", 0.3842, 0.7933, 0.4403], ["O", 0.4689, 0.6861, 0.3857], ["Hf", 0.0833, 0.6512, 0.368], ["O", 0.6015, 0.8592, 0.3065], ["O", 0.1225, 0.3575, 0.3536], ["O", 0.3372, 0.1141, 0.3797], ["O", 0.7487, 0.3611, 0.793], ["O", 0.9174, 0.699, 0.6213], ["Hf", 0.4021, 0.7574, 0.312], ["Hf", 0.1285, 0.4967, 0.6969], ["O", 0.7605, 0.0646, 0.7992], ["Hf", 0.4597, 0.2661, 0.31], ["Hf", 0.2726, 0.9497, 0.3138], ["Hf", 0.5818, 0.5191, 0.7033], ["Hf", 0.935, 0.7337, 0.6976], ["O", 0.0891, 0.4776, 0.6171], ["Hf", 0.4515, 0.1289, 0.7368], ["O", 0.3849, 0.9717, 0.4516], ["O", 0.9437, 0.2849, 0.8282], ["Hf", 0.6819, 0.8897, 0.3741], ["O", 0.9835, 0.9374, 0.687], ["O", 0.8867, 0.3107, 0.5535], ["O", 0.5679, 0.0258, 0.516], ["O", 0.6209, 0.5985, 0.5248], ["O", 0.9353, 0.3478, 0.7273], ["Hf", 0.7824, 0.3872, 0.72], ["Si", 0.4001, 0.634, 0.777], ["O", 0.3015, 0.0433, 0.7997], ["O", 0.2964, 0.1089, 0.2794], ["O", 0.0251, 0.3225, 0.4561], ["O", 0.727, 0.7227, 0.6691], ["O", 0.6816, 0.1999, 0.9031], ["O", 0.4183, 0.9456, 0.7132], ["H", 0.542, 0.0521, 0.3004], ["H", 0.0727, 0.2862, 0.1965], ["H", 0.8457, 0.2156, 0.2896], ["H", 0.5894, 0.3705, 0.2169], ["H", 0.8796, 0.7524, 0.8023], ["H", 0.3376, 0.0025, 0.8218], ["H", 0.6091, 0.2072, 0.9178], ["H", 0.2958, 0.5177, 0.8447]]}, "structure_after_r2scan": {"lattice_angstrom": [[11.46, 0.0, 0.0], [-5.73, 9.924, 0.0], [0.0, 0.0, 26.472]], "sites_fractional": [["Mo", 0.1975, 0.6704, 0.0659], ["Se", 0.8638, 0.3364, 0.0037], ["Se", 0.8644, 0.3362, 0.1295], ["Mo", 0.3625, 0.0015, 0.067], ["Se", 0.0293, 0.6691, 0.0037], ["Se", 0.0311, 0.6699, 0.1292], ["Mo", 0.198, 0.1691, 0.0663], ["Se", 0.8628, 0.8352, 0.0034], ["Se", 0.8631, 0.836, 0.1292], ["Mo", 0.3637, 0.5029, 0.0661], ["Se", 0.0304, 0.1694, 0.0036], ["Se", 0.0298, 0.1676, 0.1275], ["Mo", 0.5302, 0.8365, 0.0663], ["Se", 0.1971, 0.5032, 0.0031], ["Se", 0.1983, 0.5052, 0.1284], ["Mo", 0.5294, 0.3364, 0.0673], ["Se", 0.197, 0.0021, 0.0037], ["Se", 0.1963, 0.0023, 0.1296], ["Mo", 0.6968, 0.6694, 0.0666], ["Se", 0.3642, 0.3361, 0.0036], ["Se", 0.3625, 0.3364, 0.1296], ["Mo", 0.862, 0.0013, 0.066], ["Se", 0.5307, 0.6699, 0.0035], ["Se", 0.5297, 0.6694, 0.1291], ["Mo", 0.6977, 0.1698, 0.0667], ["Se", 0.3641, 0.837, 0.0034], ["Se", 0.3634, 0.8353, 0.1294], ["Mo", 0.8636, 0.5023, 0.0668], ["Se", 0.5288, 0.1693, 0.0053], ["Se", 0.53, 0.1687, 0.1298], ["Mo", 0.0298, 0.8362, 0.0664], ["Se", 0.6964, 0.5018, 0.0041], ["Se", 0.6972, 0.5031, 0.1296], ["Mo", 0.0307, 0.3372, 0.0663], ["Se", 0.6964, 0.0035, 0.0033], ["Se", 0.6967, 0.0025, 0.1292], ["Hf", 0.5768, 0.6348, 0.4534], ["O", 0.8871, 0.2965, 0.3115], ["O", 0.737, 0.2115, 0.4161], ["O", 0.9764, 0.1166, 0.6267], ["O", 0.3827, 0.4955, 0.4486], ["O", 0.8576, 0.6137, 0.364], ["O", 0.466, 0.5623, 0.7434], ["Hf", 0.9226, 0.2493, 0.3867], ["Hf", 0.4051, 0.0865, 0.5204], ["O", 0.0673, 0.119, 0.7585], ["Hf", 0.9331, 0.5285, 0.6045], ["Hf", 0.7392, 0.2191, 0.832], ["Hf", 0.1323, 0.1633, 0.6772], ["O", 0.297, 0.5532, 0.3027], ["O", 0.3091, 0.6349, 0.6561], ["O", 0.5, 0.7975, 0.769], ["O", 0.9787, 0.5699, 0.6818], ["O", 0.2179, 0.2642, 0.4152], ["O", 0.0781, 0.5916, 0.3008], ["Hf", 0.632, 0.417, 0.5126], ["Si", 0.2289, 0.1261, 0.4231], ["O", 0.6301, 0.2494, 0.5531], ["O", 0.1875, 0.6136, 0.4246], ["O", 0.338, 0.4598, 0.5623], ["Hf", 0.9454, 0.201, 0.7631], ["O", 0.7747, 0.3678, 0.6368], ["O", 0.636, 0.176, 0.6992], ["O", 0.5478, 0.0966, 0.7914], ["Hf", 0.8, 0.9439, 0.6545], ["O", 0.9468, 0.4547, 0.396], ["O", 0.7438, 0.776, 0.4089], ["O", 0.0144, 0.7085, 0.4398], ["Hf", 0.0255, 0.5059, 0.4754], ["O", 0.5914, 0.8981, 0.6693], ["O", 0.2205, 0.7541, 0.6022], ["O", 0.1679, 0.4892, 0.5155], ["O", 0.0769, 0.8328, 0.3443], ["O", 0.3199, 0.847, 0.2684], ["Hf", 0.732, 0.2117, 0.4959], ["Hf", 0.5172, 0.1124, 0.4033], ["O", 0.4484, 0.3096, 0.5512], ["O", 0.5396, 0.3355, 0.7148], ["O", 0.467, 0.778, 0.5817], ["Hf", 0.3134, 0.4615, 0.3727], ["O", 0.4143, 0.4002, 0.3365], ["O", 0.3824, 0.5948, 0.8334], ["Si", 0.3996, 0.3798, 0.5935], ["Hf", 0.2756, 0.5974, 0.5795], ["Hf", 0.4021, 0.8471, 0.6479], ["O", 0.7568, 0.8522, 0.5774], ["O", 0.8101, 0.0577, 0.7112], ["O", 0.4528, 0.0274, 0.6065], ["O", 0.5559, 0.2302, 0.4662], ["Hf", 0.6432, 0.1685, 0.6215], ["O", 0.2435, 0.5864, 0.7527], ["O", 0.2969, 0.1523, 0.4782], ["O", 0.5486, 0.7907, 0.4772], ["Si", 0.1879, 0.7804, 0.5448], ["O", 0.4804, 0.0719, 0.3225], ["O", 0.8399, 0.0556, 0.3703], ["O", 0.5643, 0.346, 0.2511], ["O", 0.8071, 0.4237, 0.4755], ["O", 0.9152, 0.8201, 0.7721], ["O", 0.7418, 0.0746, 0.6007], ["O", 0.1146, 0.8246, 0.7228], ["O", 0.2202, 0.9308, 0.5373], ["O", 0.552, 0.9526, 0.4015], ["O", 0.259, 0.1014, 0.7101], ["Hf", 0.2064, 0.3476, 0.4876], ["O", 0.2935, 0.8072, 0.3653], ["O", 0.1243, 0.3219, 0.7022], ["O", 0.2915, 0.7496, 0.5115], ["O", 0.6426, 0.5005, 0.4401], ["O", 0.0779, 0.9962, 0.4194], ["O", 0.7658, 0.5657, 0.7222], ["O", 0.0417, 0.638, 0.5358], ["O", 0.2931, 0.2765, 0.6329], ["O", 0.1035, 0.2051, 0.534], ["Hf", 0.941, 0.1894, 0.5629], ["O", 0.7684, 0.522, 0.5632], ["O", 0.5986, 0.302, 0.3623], ["Hf", 0.1184, 0.9724, 0.7611], ["Hf", 0.6072, 0.9826, 0.7432], ["Hf", 0.091, 0.4323, 0.2874], ["O", 0.0724, 0.3422, 0.2247], ["Hf", 0.7267, 0.6653, 0.5929], ["Hf", 0.9453, 0.8066, 0.4019], ["Hf", 0.756, 0.4406, 0.3999], ["O", 0.8078, 0.0805, 0.5079], ["O", 0.5386, 0.498, 0.6239], ["Hf", 0.6263, 0.9059, 0.5406], ["Hf", 0.3742, 0.7932, 0.4402], ["O", 0.4538, 0.6871, 0.3841], ["Hf", 0.0733, 0.6525, 0.3699], ["O", 0.5864, 0.8595, 0.3056], ["O", 0.113, 0.3567, 0.3525], ["O", 0.3297, 0.1127, 0.3793], ["O", 0.7444, 0.3624, 0.7904], ["O", 0.9127, 0.7021, 0.6188], ["Hf", 0.3875, 0.7529, 0.3111], ["Hf", 0.122, 0.4964, 0.6942], ["O", 0.7542, 0.0682, 0.797], ["Hf", 0.4531, 0.2642, 0.3085], ["Hf", 0.262, 0.9476, 0.3127], ["Hf", 0.5792, 0.5236, 0.7018], ["Hf", 0.9331, 0.7389, 0.6951], ["O", 0.0838, 0.4727, 0.6144], ["Hf", 0.4451, 0.1331, 0.7367], ["O", 0.3726, 0.9702, 0.4512], ["O", 0.9389, 0.2874, 0.8262], ["Hf", 0.6674, 0.8879, 0.3728], ["O", 0.9776, 0.9407, 0.6827], ["O", 0.8992, 0.3364, 0.5426], ["O", 0.5602, 0.0267, 0.5138], ["O", 0.617, 0.6006, 0.5234], ["O", 0.93, 0.3504, 0.7251], ["Hf", 0.7778, 0.3899, 0.718], ["Si", 0.3949, 0.6373, 0.7738], ["O", 0.2966, 0.0482, 0.8005], ["O", 0.2873, 0.1085, 0.2791], ["O", 0.0231, 0.319, 0.4531], ["O", 0.721, 0.7261, 0.6667], ["O", 0.6859, 0.2057, 0.9029], ["O", 0.4126, 0.9533, 0.7101], ["H", 0.5309, 0.047, 0.3002], ["H", 0.062, 0.2711, 0.2025], ["H", 0.83, 0.226, 0.2885], ["H", 0.6164, 0.3995, 0.2231], ["H", 0.8675, 0.7547, 0.798], ["H", 0.3372, 0.0151, 0.8242], ["H", 0.614, 0.2083, 0.9204], ["H", 0.2917, 0.5347, 0.8443]]}, "definitions": "The barrier for holes is the channel's valence edge less the insulator's, and that for electrons is the insulator's conduction edge less the channel's. By our own rule, the glass's valence edge passes over one filled level for every 20 anions, which in oxides usually puts it 0.2 to 0.7 eV under the highest, and with nitrogen can put it further. Its conduction edge passes over up to as many empty levels that are spread over fewer than ten atoms.", "run_times": ["r²SCAN and HSE06 on the channel in our DFT code, 2 runs (3 to 12 atoms): 10 to 58 s each on 16 vCPUs (AMD EPYC).", "melt, quench and vibrations of the glass with PET-MAD, 6 runs (99 atoms): 1,576 to 2,757 s each on 4 vCPUs (AMD EPYC).", "r²SCAN relaxation of the glass in our DFT code, 6 runs (99 atoms): 158 to 299 s each on 16 vCPUs (AMD EPYC, Intel Xeon).", "levels of the glass in our DFT code, once with HSE06 and twice with dielectric-dependent PBE0, 6 runs (99 atoms): 419 to 753 s each on 16 vCPUs (AMD EPYC, Intel Xeon).", "melt and quench of the film with PET-MAD, 16 runs (132 atoms): 830 to 1,833 s each on 4 vCPUs (AMD EPYC, Intel Xeon).", "relaxation of the sheet on the film with PET-MAD and D3, 16 runs (168 atoms): 547 to 897 s each on 4 vCPUs (AMD EPYC).", "r²SCAN+rVV10 relaxation of the stack in our DFT code, 16 runs (168 atoms): 97 to 411 s each on 16 vCPUs (AMD EPYC, Intel Xeon)."]}